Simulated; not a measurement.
{"formula": "Ga8BiAs7", "space_group": "F-43m", "property": "barrier to an ion's migration", "of": {"ion": "Ga", "charge": 3, "mechanism": "vacancy", "path": "the easiest"}, "method": {"name": "r²SCAN in a supercell, on paths from nudged elastic bands in the learned potential PET-MAD", "program": "The DFT code, with UPET 0.3.1 and ASE 3.30 for the paths"}, "notes": ["The barrier is the least energy, above the lowest form of one isolated vacancy, at which the hops that were found join into an endless path. The energy to make the vacancy, its binding to other defects, and zero-point motion are left out.", "The potential's own values and the size corrections come from structures that the learned potential PET-MAD relaxed and DFT didn't. The potential was trained on r²SCAN, and has no notion of charge.", "Each energy has its own size correction, for the strain between the defect and its periodic copies, which the potential finds in a cell of 256 atoms. By a sum over point charges, the charge's interaction with its copies makes the barrier too high by about 1.2 eV divided by the static permittivity, which wasn't calculated.", "The limiting hop is that of DFT's path, and needn't be the one that sets the potential's own barrier.", "An element's sites are numbered in the order in which the structure lists them.", "Fixed settings of the search for hops, unless a run says otherwise: BFGS relaxes the defect's forms to 0.015 eV/Å or for 150 steps, whichever comes first. A band starts with 5 to 9 images between its ends, and has springs of 1 eV/Å² and the improved tangent. FIRE moves it to 0.3 eV/Å or for 25 steps, and then, with its top image climbing and looser limits for the others, to 0.04 eV/Å or for 80 steps. A band that passes a resting place is split there. A top image that hasn't settled is then moved on its own, by BFGS. A hop is given up if its ends relax to other places, if over 0.12 eV/Å is left on its top image, or if an atom jumps over 2.2 Å between images. In a larger cell BFGS relaxes each form and saddle to 0.01 eV/Å or for 110 steps, with a saddle kept from moving along its band. Any band still running 120 minutes into the search is stopped, and so is any relaxation at 180 minutes.", "Fixed settings of DFT's correction of a hop: it takes up to 10 quasi-Newton steps, which start from the potential's force constants and move no atom over 0.2 Å. They end once the next is predicted to change the energy by under 0.02 eV, or 0.06 after the last that is allowed, and that change is added. A saddle whose first forces reach 0.15 eV/Å (rms) is also tested by a step off it, if any step is left.", "The values leave out spin–orbit coupling.", "The remaining notes are on the crystal's structure and ground state.", "Without spin–orbit coupling, the gap in r²SCAN of a compound of Pb, Bi or Po can be far wider than the real one, as it is in PbTe and Bi₂Te₃.", "With spin–orbit coupling a gap in r²SCAN is usually too narrow, so it needn't be nearer the real one than the gap without."], "caution": "Some of these results are doubtful; see the notes after them.", "structure": {"cell": {"a": 11.507}, "sites": [["Ga", "16e", 0.1312, 0.1312, 0.1312], ["Ga", "16e", 0.6246, 0.6246, 0.6246], ["Bi", "4a", 0, 0, 0], ["As", "4b", 0.5, 0.5, 0.5], ["As", "24g", 0.0001, 0.25, 0.25]], "relaxed_in": "r²SCAN", "starting_structure": "an ordered model of a disordered alloy, made by putting other elements into a structure from the Materials Project or the Crystallography Open Database and relaxing it with the learned potential PET-OMat"}, "values": {"barrier_eV": 1.92, "path_crosses_the_crystal": "in all three directions", "hops_calculated_in_DFT": [{"between": "Ga1 and Ga1", "length_Å": 3.87, "direction": "along ⟨110⟩", "saddle_above_the_lowest_form_eV": 1.5}, {"between": "Ga1 and Ga2", "length_Å": 4.07, "direction": "along ⟨110⟩", "saddle_above_the_lowest_form_eV": 1.92}, {"between": "Ga1 and Ga1", "length_Å": 4.27, "direction": "along ⟨110⟩", "saddle_above_the_lowest_form_eV": 2.12}], "neighbours_of_the_moving_ion": {"at_the_limiting_saddle": "3 As at 2.37 to 2.72 Å and 1 Bi at 2.85 Å", "nearest_other_atom_there": "As at 2.99 Å", "nearest_As_there_had_they_not_moved": "1.95 to 2.91 Å", "nearest_As_when_it_is_on_its_lattice_site": "4 at 2.49 Å"}, "size_correction_in_the_barrier_eV": -0.01, "by_the_learned_potential_alone": {"barrier_eV": 1.86, "energies_along_the_limiting_hop_without_size_correction_eV": [0.0, 0.5, 1.53, 2.09, 2.35, 2.24, 1.79, 1.14, 0.85], "limiting_hop_bows_by_Å": 0.7}}, "ground_state": {"method": "r²SCAN", "program": "dft", "energy_above_hull_meV_per_atom": 37, "magnetic_order": "none"}, "notes_on_the_results": {"notes": ["The supercell has 64 atoms and repeats every 11.5 Å, with the crystal's lattice held. The vacancy is made by removing Ga³⁺, against a uniform background charge, so no polaron goes with it. The crystal's gap is too narrow to tell whether the vacancy keeps that charge, or passes some of it to the bands.", "As the potential relaxes it, without DFT, the vacancy is lowest at Ga1. It is 0.80 eV higher at Ga2.", "On the potential's vacancy and saddle, r²SCAN found forces of 0.16 eV/Å (rms). Relaxing them in r²SCAN moved atoms by up to 0.20 Å. That took 1 step for the vacancy and 2 steps for the saddle.", "In the supercell the potential has 1.91 eV for the saddle that limits its own easiest path, and on the same structures, with no atom moved, a second potential, PET-OMat, has 1.83 eV.", "The search follows a limited number of forms and hops, and can miss a lower path. Of 7 candidate hops, 4 were followed to a saddle."]}, "run_times": {"this_property": ["The learned potential PET-MAD, relaxations and nudged elastic bands for a vacancy's hops (63 atoms, at least 4 paths, minima and saddles relaxed again with 255 atoms): 2.1 min on 16 vCPUs (AMD EPYC).", "The learned potential PET-MAD, finite-difference Hessian to precondition DFT's steps, 4 runs (63 atoms): 64 to 82 s each on 4 vCPUs (AMD EPYC), summing to 5.1 min.", "r²SCAN single point, 10 runs (63 atoms, 4 k-points, charged cell): 33 to 47 s each on 4 vCPUs (AMD EPYC), summing to 7.0 min.", "r²SCAN single point, 5 runs (63 atoms, 4 k-points, charged cell): 17 to 21 s each on 16 vCPUs (AMD EPYC), summing to 99 s.", "Together these used 1.8 vCPU-hours."]}}